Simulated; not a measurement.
{"formula": "CaCu8Sb4", "space_group": "I4/m", "property": "optical response and colour of a metal", "method": {"name": "r²SCAN", "program": "dft", "known_error": "In our tests on 21 metals, its reflectance near 633 nm missed the measured one by 4 percentage points in the median, but by 19 to 28 in copper, TiN and AuAl₂, and in an earlier test by 38 in VN."}, "notes": ["The spectrum is that of independent particles, without local fields or spin–orbit coupling. The free electrons' damping isn't calculated, but taken as 0.1 eV. The transitions between bands are smeared by 0.1 eV, and their lifetimes, which would smooth peaks and dips, are left out.", "A reflectance is a flat surface's at normal incidence, and the colour is that of its mirror reflection in daylight. They and ε are means over polarisations. The film is free-standing and has that mean ε, and the sunlight is AM1.5G. The sphere is far smaller than the wavelength, and a value for a range is a mean over photon energy.", "r²SCAN puts the filled d bands of Cu too high, so any transitions from them begin too low, in a true metal by some tenths of an eV.", "The lowest plasmon is taken as the first energy at which ε₁ rises through zero with an ε₂ under 2, or under 5 if that zero is sharp. The strongest peak of energy loss can lie far higher. Over 8 eV ε₁ often grazes zero, so the plasmon can be many eV wide, and another zero could have counted. Its energy hasn't been tested against measurement."], "values": {"unscreened_plasma_energy_of_free_electrons_eV": 3.76, "least_unscreened_plasma_energy_over_polarisations_eV": 2.91, "polarisation_of_plasmon_and_onset": "along c", "lowest_plasmon_eV": 14.29, "interband_onset_eV": null, "reflectance_percent": {"450 nm": 51, "550 nm": 52, "633 nm": 50, "650 nm": 49}, "permittivity_at_633_nm": {"ε1": 3.8, "ε2": 21}, "interband_ε2": {"0.5 eV": 51, "0.75 eV": 25, "1 eV": 21, "1.25 eV": 18, "1.5 eV": 16, "2 eV": 20, "3 eV": 16, "5 eV": 6.8}, "colour_CIELAB": {"L*": 77, "a*": 0, "b*": 0, "C*": 0}, "sunlight_absorbed_by_an_opaque_piece_percent": 45, "daylight_through_a_10_nm_film_percent": 24, "width_of_hyperbolic_range_eV": 0.0, "absorption_of_a_small_sphere_in_water_um2_per_um3": {"400 to 700 nm": 13, "700 to 1350 nm": 7.4}, "mean_interband_ε2_from_800_to_2500_nm": 24}, "structure": {"cell": {"a": 10.884, "c": 3.947}, "sites": [["Ca", "2a", 0, 0, 0], ["Cu", "8h", 0.021, 0.3849, 0], ["Cu", "8h", 0.2025, 0.6811, 0], ["Sb", "8h", 0.2599, 0.4383, 0]], "relaxed_in": "r²SCAN", "starting_structure": "a guess, made by putting other elements into a known structure and scaling its cell"}, "ground_state": {"method": "r²SCAN", "program": "dft", "energy_above_hull_meV_per_atom": 76, "magnetic_order": "none"}, "notes_on_the_results": {"notes": ["The free electrons' plasma energy is 3.76 eV (2.9 across c and 5.0 along c). The plasmon is given for light polarised along c, where the crystal conducts best. That polarisation's ε₁ first rises through zero at 1.53 eV, but with an ε₂ of 6.1 that is too damped to count as a plasmon. The lowest zero that is sharp, or has little loss, is the plasmon at 14.29 eV.", "Up to 8 eV, the mean ε₂ of the transitions between bands has a local peak of 21 at 1.9 eV. For light polarised along c, the ε₂ of the transitions between bands is already over 1 at 0.3 eV, the lowest energy that is looked at, so no onset is given. A clear window, in which it stays under 1 just above the plasmon, is looked for only where the plasmon lies under 5 eV.", "At 633 nm, by axis, ε is 1.3 + 26i across c and 8.9 + 8.9i along c. Depending on the polarisation, it reflects 57% across c and 35% along c, a contrast of 22 points.", "Between 0.5 and 5 eV, a small sphere of it in water absorbs with its most prominent peak at 1.45 eV, where its cross-section for each volume is 12 μm² per μm³ and ε is −2.6 + 6.4i for the polarisation that absorbs most. By 5 eV that cross-section has risen further, to 72. The sphere's plasmon needs ε₁ near −3.5 and a small ε₂.", "From 0.90 eV to 1.53 eV, ε₁ is negative for one polarisation and positive for another, and that is the widest of several such stretches. But to count as hyperbolic it has to be larger in size than ε₂ in both, and no such range is 0.05 eV wide. Within that stretch it comes nearest at 1.45 eV, where ε is 7.5 + 21i across c and −2.6 + 6.4i along c."]}, "run_times": {"this_property": ["r²SCAN single point with independent-particle optics (13 atoms, 324 k-points, 162-point k-mesh for the optics, 186 bands, k·p interpolation between the k-points): 2.4 min on 4 vCPUs (Intel Xeon)."]}}